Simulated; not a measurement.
{"formula": "Na4Ga3Ge3O12Cl", "space_group": "P-43n", "property": "relaxed structure and formation energy", "method": {"name": "r²SCAN", "program": "dft", "known_error": "On oxides and halides in our tests, it missed measured formation enthalpies by 0.07 eV per atom and volumes by 1% on average. Its competing phases and elements may have used any of our builds. Put on one zero, their energies agreed within 0.13 meV per atom in nine of ten, but about one magnetic run in fifty ended in another state."}, "notes": ["A learned potential took the relaxation's first steps, and DFT finished it. No distortion of lower symmetry was looked for, except any that an order of spins or orbitals brings, so the crystal may be unstable against one.", "The hull is built from a list of measured and predicted phases of these elements, in the same method. Most of those were relaxed by a learned potential and then loosely by DFT, which in a few left the potential's cell as it was.", "Our list of phases has no other structure of this formula, so none was compared.", "The gap in r²SCAN is typically 20 to 30% too narrow, by our tests."], "values": {"formation_energy_eV_per_atom": -2.012, "energy_above_hull_meV_per_atom": 0, "cohesive_energy_eV_per_atom": 4.61, "band_gap_eV": 4.28, "gap_is_direct": true, "least_direct_gap_eV": 4.28, "density_g_per_cm3": 3.27, "volume_Å3_per_atom": 16.46, "magnetic_order": "none", "dimensions_of_bonding": 3, "is_polar": false, "nearest_neighbours_Å": {"Ge–O": 1.75, "Ga–O": 1.83, "Na–O": 2.29, "Na–Cl": 2.67}, "neighbours": {"Na": "3 O at 2.29 Å and 1 Cl at 2.67 Å [NaO₃Cl tetrahedron, angles 102 to 116°]", "Ga": "4 O at 1.83 Å [GaO₄ tetrahedron]", "Ge": "4 O at 1.75 Å [GeO₄ tetrahedron, angles 107 to 114°]", "O": "1 Ge at 1.75 Å, 1 Ga at 1.83 Å (Ge–O–Ga 128°) and 1 Na at 2.29 Å", "Cl": "4 Na at 2.67 Å"}, "shortest_distances_of_other_pairs_Å": {"Ga–Ge": 3.22, "Na–Ga": 3.46, "Na–Ge": 3.46}, "lowest_mixture_of_other_formulas": [{"formula": "NaGaGeO4", "space_group": "P6_3", "share_of_atoms": 0.913, "formation_energy_eV_per_atom": -1.992, "structure_is_by_analogy": true}, {"formula": "NaCl", "space_group": "Fm-3m", "share_of_atoms": 0.087, "formation_energy_eV_per_atom": -2.098, "structure_is_from": "the Materials Project"}], "energy_above_that_mixture_meV_per_atom": -11}, "structure": {"cell": {"a": 9.115}, "sites": [["Na", "8e", 0.1694, 0.1694, 0.1694], ["Ga", "6c", 0.25, 0.5, 0], ["Ge", "6d", 0.25, 0, 0.5], ["O", "24i", 0.0826, 0.3618, 0.6454], ["Cl", "2a", 0, 0, 0]], "relaxed_in": "r²SCAN", "before_relaxation": {"source": "a calculated one from the Materials Cloud three-dimensional crystals database, as copied in the data set Massive Atomic Diversity", "space_group": "P-43n", "cell": {"a": 9.132}, "sites": [["Na", "8e", 0.1684, 0.1684, 0.1684], ["Ga", "6c", 0.25, 0.5, 0], ["Ge", "6d", 0.25, 0, 0.5], ["O", "24i", 0.0834, 0.3611, 0.6459], ["Cl", "2a", 0, 0, 0]]}}, "notes_on_the_results": {"notes": ["Through its 3 O and 1 Cl, Na shares corners with 3 Na (Na–Cl–Na 109°), 3 Ga and 3 Ge. Through its 4 O, Ga shares corners with 4 Na and 4 Ge. Through its 4 O, Ge shares corners with 4 Na and 4 Ga.", "The formation energy is relative to bcc Na, α-Ga, diamond Ge, O₂ molecules and Cl₂ molecules.", "No moments survive from a start with parallel spins.", "The band gap is direct, at Γ."]}, "run_times": {"relaxation_and_ground_state": ["The learned potential PET-MAD, first guess at the structure, which DFT may not use (46 atoms): 18 s on 4 vCPUs (AMD EPYC).", "r²SCAN single point, 2 runs (46 atoms): 13 s (54 k-points) and 18 s (3×3×3 k-mesh, spin-polarised) on 16 vCPUs (AMD EPYC).", "r²SCAN relaxation (46 atoms, 3×3×3 k-mesh, 3 steps): 13 s on 16 vCPUs (AMD EPYC).", "r²SCAN single point with band energies, 2 runs (46 atoms, 3×3×3 k-mesh): 23 s (bands at 20 k-points) and 28 s (bands at 26 k-points) on 16 vCPUs (AMD EPYC).", "Together these used 27 vCPU-minutes."]}}